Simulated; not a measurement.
{"formula": "Mg4Pt2Au3", "space_group": "C2/m", "property": "Bader charges", "method": {"name": "r²SCAN, with Bader's analysis of the density", "program": "our DFT code", "known_error": "In our tests on over 100 crystals, our DFT code's and VASP's mean charges of an element differed by 0.01 e in the median, and by about 0.3 e at most, in perchlorates, where our DFT code's match a calculation with all the electrons."}, "notes": ["Sites are numbered by element in the order of the structure's list, and are given only where an element's atoms differ by 0.05 e or more.", "A Bader charge is not an oxidation state: in a salt it's usually smaller, and in an alloy it also counts how the atoms share the space.", "Our own script averages the atoms' charges, and gives any maximum of the density on a bond between two like atoms of a non-metal or metalloid to those atoms.", "Electrons between the atoms, as in an electride, count as an atom's unless the density has a maximum there.", "The values leave out spin–orbit coupling."], "values": {"mean_charges_e": {"Mg": 1.62, "Pt": -1.53, "Au": -1.14}, "charges_of_unlike_sites_e": {"Au1": -1.33, "Au2": -1.04}, "mean_basin_volumes_Å3": {"Mg": 5.4, "Pt": 26.4, "Au": 24.8}}, "structure": {"cell": {"a": 8.599, "b": 4.115, "c": 8.612, "beta": 102.11}, "sites": [["Mg", "4i", 0.0163, 0, 0.3316], ["Mg", "4i", 0.3365, 0, 0.1105], ["Pt", "4i", 0.3265, 0, 0.7879], ["Au", "2a", 0, 0, 0], ["Au", "4i", 0.3375, 0, 0.4316]], "relaxed_in": "r²SCAN", "starting_structure": "a calculated one from the Alexandria database"}, "ground_state": {"method": "r²SCAN", "program": "our DFT code", "energy_above_hull_meV_per_atom": 47, "magnetic_order": "none"}, "run_times": {"this_property": ["Our DFT code, r²SCAN single point with Bader charges (9 atoms, 576 k-points): 12 s on 16 vCPUs (AMD EPYC)."]}}